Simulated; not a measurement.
{"formula": "Sc5Co4In", "space_group": "P4/mmm", "property": "magnetic moments under pressure", "method": {"name": "r²SCAN, from cells of slightly less and more volume with the shape and atoms relaxed, at 0 K", "program": "dft", "known_error": "In our tests of r²SCAN on three strongly magnetic metals, the net moment's fall with pressure was within 12% of the measured one in two of them, but three times too small in YFe₂, and in 29 crystals whose d ln m/d ln V was 1 or more, another meta-GGA found no magnetic order in half, and typically differed by a factor of two in the rest."}, "notes": ["The remaining notes are on the crystal's structure and ground state.", "r²SCAN puts the magnetic metals Cr, Fe and Co too low in energy beside many of their compounds, so one that has been made can seem unstable, most of all where that element is among its competing phases.", "r²SCAN can give a metal moments that are too large, or that the real one lacks, and can choose the wrong order."], "caution": "The crystal's structure or ground state is in some doubt; see the notes after the results.", "values": {"log_moment_slope_with_log_volume": 1.66, "hydrostatic_bulk_modulus_GPa": 91.2}, "structure": {"cell": {"a": 3.186, "c": 16.73}, "sites": [["Sc", "1a", 0, 0, 0], ["Sc", "2g", 0, 0, 0.186], ["Sc", "2g", 0, 0, 0.3705], ["Co", "2h", 0.5, 0.5, 0.0939], ["Co", "2h", 0.5, 0.5, 0.2844], ["In", "1d", 0.5, 0.5, 0.5]], "relaxed_in": "r²SCAN", "starting_structure": "a calculated one from the Alexandria database"}, "ground_state": {"method": "r²SCAN", "program": "dft", "energy_above_hull_meV_per_atom": 4, "magnetic_order": "ferromagnetic", "kind_of_order_is_decided_in_this_method": false}, "notes_on_the_results": {"notes": ["With 2% less and more volume (steps of 0.02 in ln V), and the shape and atoms relaxed, in the same magnetic order, the pressure changes by +1.90 and −1.75 GPa, which is a bulk modulus of 91.2 GPa. Each 1% of volume changes a by 0.34% and c by 0.33%.", "The integral of the spin density's size, which is 0.90 μB per atom, changes by −3.35% when squeezed and by +3.31% when stretched, so d ln m/d ln V is 1.66. The net moment changes by 0.000 and −0.005 μB per formula unit.", "The remaining notes are on the crystal's structure and ground state.", "The magnetic order is undecided, since the lowest states are too close to rank with confidence."]}, "run_times": {"this_property": ["r²SCAN relaxation in a fixed cell, 5 runs (10 atoms, 484 k-points, spin-polarised): from 16 s (1 step) to 48 s (4 steps) on 16 vCPUs (Intel Xeon), summing to 2.4 min."]}}